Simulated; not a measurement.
{"material": "amorphous Si₉₀Zr₁₀ oxide", "family": "silicate glasses and oxynitrides", "design": {"base": "Si", "second": "Zr", "second_percent": 10, "third": null, "third_percent": 0, "fourth": null, "fourth_percent": 0, "nitrogen": 0}, "nominal_atomic_percent": {"O": 66.67, "Si": 30.0, "Zr": 3.33}, "method": "One cell of this glass, which learned potentials quenched from the melt and DFT then relaxed. One cell's values scatter about the glass's. Springs kept the hot anions from pairing. So fast a quench leaves more disorder than a real glass has, and the composition may really crystallise or unmix. VASP then calculated the cells in r²SCAN+rVV10 at one k-point, without spin. A cell counts as relaxed if no force is over 0.15 eV/Å. A learned potential proposes how the ions follow a strain or a field, and directions in which it slides are pinned. That can leave one cell's modulus a fifth too high. The moduli are Voigt's averages, an upper bound. Neighbours are counted within 1.32 times the cation's usual distance to its three nearest anions, and their means are over the cations. The mean bond length averages each kind of bond's median. The formation energy is from the elements' crystals and molecules, whose runs had their own cutoff and k-meshes, with no correction. The electrons' responses are plain r²SCAN's. The spectrum is of independent electrons on a finer mesh, with the empty bands raised by HSE06's shift. Tauc's line is fitted where α is 30,000 to 100,000 per cm, and no gap is given where it ends well below the cells' lowest transitions. The index is at 633 nm, from ε∞ in a finite field, with that spectrum's dispersion.", "check_against_measurements": {"summary": "Against measurements on dense films and bulk glasses of oxides and oxynitrides, this method's mean error, and its root-mean-square error in a change, were: density 1% low and 5% (45 cases); Young's modulus 18% low and 21% (29 cases); index 1% high and 3% (34 cases); dielectric constant κ 3% low and 37% (76 cases); Tauc gap 13% low and 23% (31 cases, and 1 with no value). Over amorphous materials of all sorts, they were 1% high and 2% for 50 bond lengths, and 1% high and 13% for 53 coordination numbers. No formation energy or thermal conductivity was compared.", "properties": {"density": {"bar": "met", "least_change_taken_as_resolved": "12%"}, "Young's modulus": {"bar": "missed, with an error in a change of 21% (23% among films), against a bar of 11% and 64% for predicting no change", "least_change_taken_as_resolved": "26%"}, "refractive index": {"bar": "missed, with an error in a change of 4.1% among films, against a bar of 3.5% and 19% for predicting no change", "least_change_taken_as_resolved": "7%"}, "dielectric constant κ": {"bar": "missed, with an error in a change of 37% (45% among films), against a bar of 15% and 90% for predicting no change", "least_change_taken_as_resolved": "57%"}, "Tauc gap": {"bar": "missed, with an error in a change of 23%, against a bar of 9% and 39% for predicting no change", "least_change_taken_as_resolved": "26%"}, "mean bond length": {"bar": "missed, with an error in a change of 2.7% among films, against a bar of 2% and 22% for predicting no change", "least_change_taken_as_resolved": "4%"}, "mean coordination number": {"bar": "missed, with an error in a change of 13% (15% among films), against a bar of 10% and 69% for predicting no change", "least_change_taken_as_resolved": "17%"}}}, "atoms_in_the_cell": {"O": 66, "Si": 30, "Zr": 3}, "density_g_per_cm3": 2.308, "youngs_modulus_gpa": 63.169, "mean_coordination": 4.121, "mean_bond_length_angstrom": 1.667, "formation_energy_ev_per_atom": -3.015, "static_dielectric_constant": 4.077, "refractive_index": 1.483, "bulk_modulus_gpa": 33.885, "shear_modulus_gpa": 26.557, "electronic_dielectric_constant": 2.174, "hse06_gap_between_levels_at_gamma_ev": 6.839, "failures": [], "structure_from_the_learned_potential": {"cubic_cell_side_angstrom": 11.63, "positions_angstrom": {"O": [[6.237, 3.303, 3.812], [1.324, 10.776, 8.07], [5.576, 0.551, 9.737], [5.222, 7.184, 3.208], [3.744, 7.803, 11.188], [8.301, 2.3, 5.111], [7.698, 1.396, 2.752], [8.351, 3.018, 7.571], [4.99, 5.62, 10.303], [8.924, 10.983, 1.757], [3.767, 0.052, 6.678], [3.326, 5.341, 3.057], [6.029, 7.75, 0.759], [10.613, 2.264, 6.434], [3.163, 7.184, 4.974], [9.766, 9.559, 11.405], [4.182, 10.465, 3.877], [6.053, 3.197, 10.365], [9.881, 8.551, 2.149], [9.579, 3.858, 0.716], [7.544, 5.304, 6.162], [11.24, 1.008, 8.631], [1.529, 2.101, 7.081], [5.95, 3.238, 6.454], [4.311, 9.689, 1.354], [3.091, 9.003, 6.937], [4.298, 6.645, 7.365], [5.895, 10.134, 8.09], [3.881, 1.825, 11.18], [8.163, 9.898, 9.311], [3.61, 3.108, 1.741], [9.678, 5.002, 9.786], [7.732, 6.765, 2.347], [11.454, 3.625, 2.118], [3.587, 10.351, 9.244], [8.527, 10.968, 4.303], [10.724, 9.966, 9.062], [0.208, 4.021, 10.98], [2.593, 6.015, 9.616], [3.86, 2.885, 5.121], [5.031, 5.316, 5.04], [6.444, 10.717, 2.567], [8.778, 3.821, 3.181], [10.163, 5.921, 2.612], [0.767, 11.364, 10.612], [1.713, 8.434, 9.119], [9.434, 6.72, 0.312], [9.329, 7.625, 9.631], [1.936, 0.948, 1.091], [5.598, 9.7, 10.703], [7.458, 5.665, 10.675], [11.543, 3.656, 8.428], [11.172, 1.616, 0.337], [5.495, 5.214, 1.584], [8.088, 9.638, 6.643], [6.388, 11.399, 5.621], [3.114, 5.363, 0.453], [0.142, 6.179, 9.236], [5.688, 8.39, 5.734], [8.731, 0.445, 6.783], [7.058, 7.759, 8.165], [4.159, 2.475, 8.641], [4.402, 0.629, 1.9], [1.71, 6.747, 7.177], [6.551, 4.857, 8.385], [11.488, 10.772, 1.362]], "Si": [[5.162, 10.646, 9.47], [0.151, 11.194, 9.115], [6.16, 6.686, 1.963], [7.868, 11.418, 2.876], [7.208, 4.064, 7.121], [11.244, 4.689, 9.606], [9.525, 9.225, 9.866], [5.248, 3.664, 5.039], [6.296, 4.775, 9.99], [3.617, 6.226, 10.814], [4.15, 6.301, 4.049], [9.275, 7.059, 1.872], [4.934, 2.042, 9.974], [7.943, 11.031, 5.817], [0.551, 0.342, 0.472], [3.91, 4.692, 1.685], [0.051, 2.245, 7.653], [3.432, 1.623, 1.084], [7.741, 2.708, 3.676], [2.446, 9.664, 8.341], [3.095, 7.347, 6.586], [4.821, 10.79, 2.44], [9.035, 1.998, 6.494], [8.952, 6.271, 10.478], [1.514, 6.856, 8.789], [11.088, 3.21, 0.543], [4.903, 8.753, 0.184], [10.06, 9.952, 1.299], [7.338, 9.328, 8.051], [9.966, 4.353, 2.258]], "Zr": [[4.803, 10.23, 5.731], [6.185, 6.775, 6.715], [3.457, 1.925, 6.865]]}}, "structure_relaxed_by_dft": {"cubic_cell_side_angstrom": 11.604, "positions_angstrom": {"O": [[6.229, 3.314, 3.792], [1.32, 10.765, 8.03], [5.584, 0.561, 9.698], [5.209, 7.184, 3.189], [3.736, 7.784, 11.153], [8.255, 2.275, 5.115], [7.671, 1.383, 2.749], [8.317, 2.975, 7.578], [4.963, 5.595, 10.271], [8.901, 10.959, 1.733], [3.772, 0.071, 6.686], [3.318, 5.334, 3.059], [6.032, 7.736, 0.744], [10.584, 2.259, 6.41], [3.156, 7.186, 4.965], [9.751, 9.543, 11.37], [4.162, 10.425, 3.882], [6.054, 3.186, 10.365], [9.866, 8.536, 2.147], [9.55, 3.848, 0.721], [7.548, 5.275, 6.154], [11.214, 1.03, 8.622], [1.533, 2.11, 7.074], [5.927, 3.234, 6.437], [4.296, 9.66, 1.348], [3.107, 8.986, 6.942], [4.286, 6.602, 7.35], [5.868, 10.109, 8.053], [3.88, 1.808, 11.159], [8.13, 9.884, 9.284], [3.608, 3.097, 1.748], [9.633, 4.988, 9.759], [7.723, 6.74, 2.349], [11.446, 3.607, 2.105], [3.574, 10.357, 9.233], [8.525, 10.926, 4.284], [10.689, 9.961, 9.019], [0.201, 4.02, 10.948], [2.566, 6.0, 9.589], [3.843, 2.893, 5.086], [5.031, 5.32, 5.029], [6.43, 10.667, 2.566], [8.787, 3.794, 3.198], [10.155, 5.903, 2.613], [0.778, 11.328, 10.578], [1.707, 8.433, 9.109], [9.426, 6.706, 0.312], [9.301, 7.615, 9.603], [1.935, 0.945, 1.087], [5.594, 9.681, 10.668], [7.429, 5.667, 10.667], [11.508, 3.674, 8.39], [11.144, 1.606, 0.316], [5.486, 5.201, 1.579], [8.062, 9.583, 6.62], [6.382, 11.367, 5.599], [3.097, 5.347, 0.455], [0.117, 6.191, 9.228], [5.667, 8.363, 5.731], [8.728, 0.412, 6.772], [7.017, 7.723, 8.172], [4.157, 2.502, 8.63], [4.4, 0.621, 1.911], [1.693, 6.749, 7.16], [6.535, 4.836, 8.374], [11.472, 10.745, 1.359]], "Si": [[5.154, 10.634, 9.44], [0.15, 11.181, 9.083], [6.154, 6.673, 1.952], [7.85, 11.38, 2.862], [7.196, 4.039, 7.117], [11.204, 4.692, 9.58], [9.5, 9.216, 9.833], [5.236, 3.667, 5.016], [6.279, 4.764, 9.98], [3.595, 6.207, 10.784], [4.143, 6.306, 4.039], [9.267, 7.041, 1.874], [4.934, 2.044, 9.959], [7.935, 10.982, 5.797], [0.556, 0.337, 0.463], [3.899, 4.681, 1.686], [0.047, 2.257, 7.632], [3.432, 1.613, 1.091], [7.725, 2.695, 3.671], [2.442, 9.659, 8.327], [3.09, 7.331, 6.58], [4.807, 10.75, 2.445], [9.008, 1.971, 6.488], [8.922, 6.266, 10.456], [1.49, 6.856, 8.773], [11.06, 3.199, 0.533], [4.896, 8.733, 0.174], [10.044, 9.931, 1.29], [7.308, 9.289, 8.031], [9.959, 4.334, 2.263]], "Zr": [[4.788, 10.212, 5.738], [6.174, 6.74, 6.697], [3.463, 1.951, 6.85]]}}, "run_times": ["melt and quench on the learned potential PET-MAD-S 1.6 (with VASP's single points, to correct its pressure), 6 runs (99 to 102 atoms): 3,942 to 9,111 s each on 4 vCPUs (AMD EPYC, Intel Xeon).", "r²SCAN+rVV10 relaxation in VASP, 6 runs (99 to 102 atoms): 442 to 699 s each on 16 vCPUs (AMD EPYC).", "r²SCAN response to a field in VASP, 4 runs (99 to 102 atoms): 837 to 3,121 s each on 16 vCPUs (AMD EPYC, Intel Xeon).", "r²SCAN response to a field in VASP (again, by damped steps, as the Born charges had missed their sum rule), 3 runs (99 to 102 atoms): 1,271 to 3,292 s each on 16 vCPUs (AMD EPYC, Intel Xeon).", "r²SCAN+rVV10 force constants in VASP, 4 runs (99 to 102 atoms): 441 to 1,039 s each on 16 vCPUs (AMD EPYC, Intel Xeon).", "r²SCAN+rVV10 elastic constants in VASP, 5 runs (99 to 102 atoms): 567 to 1,328 s each on 16 vCPUs (AMD EPYC, Intel Xeon).", "HSE06 levels in VASP, 4 runs (99 to 102 atoms): 142 to 227 s each on 16 vCPUs (AMD EPYC, Intel Xeon).", "r²SCAN optical spectrum in VASP, 4 runs (99 to 102 atoms): 474 to 664 s each on 16 vCPUs (AMD EPYC, Intel Xeon).", "r²SCAN+rVV10 elastic constants in VASP, with no result: 764 s on 16 vCPUs (AMD EPYC)."]}